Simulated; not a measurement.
{"material": "R-3m Sb(0001) on R-3c Ti₂O₃(0001)", "family": "joints between two conductors", "design": {"substrate": "Ti2O3", "film": "Sb", "fit": 1}, "method": "One abrupt interface between two stoichiometric slabs in vacuum, at 0 K, with the film strained to the substrate. Each crystal was relaxed beforehand in r²SCAN+rVV10 in VASP. The learned potential PET-MAD ranked its faces and endings, and with D3 chose the arrangement, and but for a ferromagnet set the film's thinning and inner displacements and each slab's far face, which DFT holds as they are. r²SCAN+rVV10 in our DFT code (PAW, 480 eV, dipole correction) relaxed up to 6 Å on each side of the interface, and the same atoms of each slab alone, for up to three pairs of endings. The values are those of the pair with the highest work of separation less what its two cuts cost in the potential.", "check_against_measurements": {"summary": "The works were compared with published values for 30 pairs. The 6 pairs of solid elements, whose values rest on estimated surface energies, were 0.27 J/m² off (root mean square), but the 24 of a metal on a carbide, nitride or boride, mostly measured as liquid drops and then raised by 28% (the median by which the solid metals' calculated surface energies exceed their liquids' measured surface tensions), were 1.3 J/m² too high on average, and their differences hardly beat predicting none (1.15 against 1.26 J/m²). The work functions of 41 faces, nearly all of elements, were 0.31 eV off, and 0.11 eV too low on average. Works between other compounds, and the distance, are unchecked. About a fifth of the library was added after this comparison: most of its magnets, ordered alloys and semimetals, every crystal of over 24 atoms, and those with Pr, Nd or a noble gas.", "properties": {"work of separation": {"bar": "missed, with an error in a change of 1.18 J/m², against a bar of 0.45 and 1.44 for predicting no change", "least_change_taken_as_resolved": "1.45 J/m²"}, "contact potential": {"bar": "missed, with an error in a change of 0.41 eV, against a bar of 0.30 and 0.82 for predicting no change", "least_change_taken_as_resolved": "0.45 eV"}}}, "warnings": ["Nothing tests whether the two crystals would react, or whether this interface could be grown. Other faces, endings or oxygen contents can give very different values."], "caution": "Some of these results are doubtful; see the notes after them.", "substrate": {"formula": "Ti2O3", "space_group": "R-3c", "lattice_lengths_A": [5.09, 5.09, 13.769], "face": "(0001)", "cells_in_the_ending": 1, "outer_planes_before_relaxing": "Ti, O₃ at 1.0 Å, Ti at 2.0 Å, Ti at 2.3 Å", "bare_work_function_eV": 3.51}, "film": {"formula": "Sb", "space_group": "R-3m", "lattice_lengths_A": [4.33, 4.33, 11.337], "face": "(0001)", "cells_in_the_ending": 1, "outer_planes_before_relaxing": "Sb, Sb at 1.5 Å", "bare_work_function_eV": 4.46}, "fit": "4 cells of Sb(0001) on 3 of Ti₂O₃(0001), with [2-1-10] along [10-10], in 67.3 Å² and 122 atoms; the film is strained by +1.8% and +1.8% in the plane and −2.5% along its normal", "values": {"work_of_separation_J_per_m2": 1.29, "shortest_distance_across_A": 2.77, "contact_potential_eV": 0.95}, "standard_errors": {}, "definitions": {"work_of_separation_J_per_m2": "The energy to part the interface into two relaxed slabs, with the film still strained.", "shortest_distance_across_A": "The shortest distance between an atom of the substrate and one of the film.", "contact_potential_eV": "The film's work function less the substrate's, on the bare faces that join."}, "search": ["the learned potential PET-MAD, with D3's dispersion, relaxed 32 placings, and has a work of separation of 1.35 J/m² for this one", "Ti₂O₃ ends, before relaxing and in one cell of its face, in Ti, O₃ at 1.0 Å, Ti at 2.0 Å, Ti at 2.3 Å", "Sb ends, before relaxing and in one cell of its face, in Sb, Sb at 1.5 Å"], "other_endings": [], "bonding": "shortest distance across 2.77 Å (Sb–Ti, the film's atom first); contacts within 1.17 times their covalent radii and 0.7 Å of both atoms' shortest: Sb–Ti 7.4 per nm² at 2.77–3.09 Å", "structure": {"cell_A": [[0.0, 8.816, 0.0], [-7.635, -4.408, 0.0], [0.0, 0.0, 40.96]], "symbols": "Ti O O O Ti Ti O O O Ti Ti O O O Ti Ti O O O Ti Ti O O O Ti Ti O O O Ti Ti O O O Ti Ti O O O Ti Ti O O O Ti Ti O O O Ti Ti O O O Ti Ti O O O Ti Ti O O O Ti Ti O O O Ti Ti O O O Ti Ti O O O Ti Ti O O O Ti Ti O O O Ti Sb Sb Sb Sb Sb Sb Sb Sb Sb Sb Sb Sb Sb Sb Sb Sb Sb Sb Sb Sb Sb Sb Sb Sb Sb Sb Sb Sb Sb Sb Sb Sb", "substrate_atoms": 90, "positions_from_the_learned_potential_A": [[-2.54, 1.47, 6.68], [-5.89, 1.52, 7.18], [-3.46, 2.95, 7.17], [-5.92, 4.35, 7.17], [-7.63, 4.4, 8.21], [-5.09, 2.94, 8.35], [-4.29, 1.44, 9.45], [-1.64, -0.03, 9.45], [-1.7, 3.0, 9.45], [-2.55, 1.47, 10.47], [-0.0, 8.81, 10.74], [-3.35, 0.08, 11.76], [-0.94, 1.47, 11.76], [-3.35, 2.86, 11.76], [-5.09, 2.94, 12.75], [-2.54, 1.47, 13.06], [-4.29, 4.33, 14.05], [-6.69, 2.94, 14.05], [-4.29, 1.55, 14.05], [-0.0, 8.81, 15.07], [-5.09, 2.93, 15.34], [-3.32, 2.97, 16.32], [-3.45, 0.03, 16.34], [-0.84, 1.39, 16.35], [-2.56, 1.47, 17.44], [-7.62, 4.38, 17.59], [-1.68, 2.88, 18.58], [-4.18, 1.51, 18.59], [-1.72, 0.04, 18.59], [-5.08, 2.94, 19.39], [-5.09, 5.88, 6.68], [-0.8, 1.52, 7.18], [-6.0, -1.46, 7.17], [-0.83, 4.35, 7.17], [-2.54, 4.4, 8.21], [-7.63, -1.47, 8.35], [-6.84, -2.97, 9.45], [-4.19, 4.37, 9.45], [-4.24, -1.41, 9.45], [-5.09, 5.87, 10.47], [-2.55, 4.41, 10.74], [-5.89, 4.49, 11.76], [-3.49, 5.88, 11.76], [-5.89, -1.55, 11.76], [-0.0, 2.94, 12.75], [-5.09, -2.94, 13.06], [-6.83, -0.08, 14.05], [-1.6, 2.94, 14.05], [-6.83, -2.86, 14.05], [-2.54, 4.41, 15.06], [-0.0, 2.94, 15.36], [-5.87, -1.43, 16.34], [-6.0, 4.45, 16.33], [-3.39, 5.81, 16.35], [-5.08, 5.86, 17.45], [-2.56, 4.39, 17.58], [-4.26, -1.52, 18.61], [-6.74, -2.91, 18.59], [-4.29, 4.42, 18.58], [-7.63, -1.47, 19.26], [-7.63, 1.47, 6.68], [-3.35, 5.92, 7.18], [-0.91, 7.35, 7.17], [-3.37, -0.06, 7.17], [-5.09, -0.01, 8.21], [-2.54, -1.47, 8.35], [-1.75, 5.85, 9.45], [-6.74, -0.03, 9.45], [-6.79, 3.0, 9.45], [-0.0, 5.87, 10.47], [-5.09, -0.0, 10.74], [-0.8, 4.49, 11.76], [-6.03, 1.47, 11.76], [-0.8, 7.26, 11.76], [-2.54, -1.47, 12.75], [-0.0, 5.88, 13.06], [-1.74, -0.08, 14.05], [-4.15, -1.47, 14.05], [-1.74, 5.96, 14.05], [-5.09, -0.0, 15.07], [-2.55, 7.34, 15.33], [-0.79, 7.38, 16.34], [-0.92, 4.44, 16.34], [-5.94, 1.39, 16.34], [-7.62, 1.49, 17.45], [-5.08, 0.01, 17.59], [-6.78, 2.88, 18.62], [-1.65, 5.87, 18.6], [-6.84, 0.02, 18.59], [-2.54, 7.34, 19.21], [-3.68, 5.17, 34.28], [-2.41, 7.37, 32.82], [-4.95, -1.45, 30.54], [-3.67, 0.76, 29.08], [-2.4, 7.37, 26.88], [-4.97, -1.45, 25.42], [-3.7, 5.12, 23.31], [-2.4, 7.36, 21.95], [-7.49, -1.45, 34.28], [-6.22, 0.76, 32.82], [-1.13, 5.16, 30.54], [-7.49, 2.96, 29.08], [-6.22, 0.76, 26.88], [-1.13, 5.15, 25.42], [-7.56, -1.46, 22.02], [-6.02, 1.1, 21.61], [-3.68, 0.76, 34.28], [-2.41, 2.96, 32.82], [-4.95, 2.96, 30.54], [-3.67, 5.17, 29.08], [-2.4, 2.96, 26.88], [-4.95, 2.96, 25.41], [-3.71, 0.81, 23.3], [-2.97, 2.97, 21.56], [-7.49, 2.96, 34.28], [-6.22, 5.17, 32.82], [-1.13, 0.76, 30.54], [-7.49, -1.44, 29.08], [-6.22, 5.17, 26.88], [-1.12, 0.77, 25.41], [-7.41, 2.96, 23.31], [-6.0, 4.79, 21.6]], "relaxed_positions_A": [[-2.54, 1.47, 6.68], [-5.89, 1.52, 7.18], [-3.46, 2.95, 7.17], [-5.92, 4.35, 7.17], [-7.63, 4.4, 8.21], [-5.09, 2.94, 8.35], [-4.29, 1.44, 9.45], [-1.64, -0.03, 9.45], [-1.7, 3.0, 9.45], [-2.55, 1.47, 10.47], [-0.0, 8.81, 10.74], [-3.35, 0.08, 11.76], [-0.94, 1.47, 11.76], [-3.35, 2.86, 11.76], [-5.09, 2.94, 12.75], [-2.54, 1.47, 13.06], [-4.29, 4.33, 14.05], [-6.69, 2.94, 14.05], [-4.29, 1.55, 14.05], [-0.0, 8.82, 15.03], [-5.09, 2.94, 15.34], [-3.32, 2.99, 16.33], [-3.47, 0.03, 16.34], [-0.83, 1.38, 16.34], [-2.56, 1.47, 17.4], [-7.61, 4.39, 17.6], [-1.7, 2.88, 18.58], [-4.17, 1.49, 18.6], [-1.7, 0.06, 18.6], [-5.08, 2.95, 19.37], [-5.09, 5.88, 6.68], [-0.8, 1.52, 7.18], [-6.0, -1.46, 7.17], [-0.83, 4.35, 7.17], [-2.54, 4.4, 8.21], [-7.63, -1.47, 8.35], [-6.84, -2.97, 9.45], [-4.19, 4.37, 9.45], [-4.24, -1.41, 9.45], [-5.09, 5.87, 10.47], [-2.55, 4.41, 10.74], [-5.89, 4.49, 11.76], [-3.49, 5.88, 11.76], [-5.89, -1.55, 11.76], [0.0, 2.94, 12.75], [-5.09, -2.94, 13.06], [-6.83, -0.08, 14.05], [-1.6, 2.94, 14.05], [-6.83, -2.86, 14.05], [-2.54, 4.41, 15.04], [0.0, 2.94, 15.36], [-5.86, -1.41, 16.34], [-6.01, 4.44, 16.33], [-3.37, 5.8, 16.34], [-5.07, 5.86, 17.4], [-2.56, 4.39, 17.6], [-4.28, -1.51, 18.6], [-6.72, -2.93, 18.58], [-4.27, 4.47, 18.61], [-7.62, -1.47, 19.22], [-7.63, 1.47, 6.68], [-3.35, 5.92, 7.18], [-0.91, 7.35, 7.17], [-3.37, -0.06, 7.17], [-5.09, -0.01, 8.21], [-2.54, -1.47, 8.35], [-1.75, 5.85, 9.45], [-6.74, -0.03, 9.45], [-6.79, 3.0, 9.45], [-0.0, 5.87, 10.47], [-5.09, -0.0, 10.74], [-0.8, 4.49, 11.76], [-6.03, 1.47, 11.76], [-0.8, 7.26, 11.76], [-2.54, -1.47, 12.75], [0.0, 5.88, 13.06], [-1.74, -0.08, 14.05], [-4.15, -1.47, 14.05], [-1.74, 5.96, 14.05], [-5.09, -0.01, 15.03], [-2.54, 7.35, 15.35], [-0.78, 7.4, 16.33], [-0.92, 4.44, 16.34], [-5.92, 1.38, 16.33], [-7.62, 1.49, 17.4], [-5.08, 0.03, 17.6], [-6.79, 2.88, 18.6], [-1.63, 5.86, 18.6], [-6.82, 0.05, 18.58], [-2.54, 7.35, 19.18], [-3.77, 5.12, 34.36], [-2.5, 7.33, 32.9], [-5.04, -1.49, 30.61], [-3.77, 0.71, 29.16], [-2.5, 7.33, 26.95], [-5.05, -1.48, 25.45], [-3.82, 5.07, 23.28], [-2.48, 7.38, 21.96], [-7.59, -1.49, 34.36], [-6.32, 0.71, 32.9], [-1.22, 5.12, 30.61], [-7.59, 2.92, 29.16], [-6.32, 0.71, 26.95], [-1.22, 5.12, 25.45], [-7.6, -1.49, 22.0], [-6.05, 1.17, 21.58], [-3.77, 0.71, 34.36], [-2.5, 2.92, 32.9], [-5.04, 2.91, 30.61], [-3.77, 5.12, 29.16], [-2.5, 2.92, 26.95], [-5.03, 2.95, 25.47], [-3.84, 0.78, 23.32], [-2.92, 2.91, 21.58], [-7.59, 2.92, 34.36], [-6.32, 5.12, 32.9], [-1.22, 0.71, 30.61], [-7.59, -1.49, 29.16], [-6.32, 5.12, 26.95], [-1.2, 0.76, 25.46], [-7.5, 2.89, 23.32], [-6.14, 4.76, 21.59]], "largest_force_eV_per_A": 0.067}, "notes_on_the_results": {"known_limit": "The crystals have begun to react or mix, which the values include, where atoms have lost at least half of their shortest bonds to their own crystal and are bonded to the other: 1 Sb of Sb (from Sb to Ti).", "warnings": ["The interface has rearranged, moving an atom of Sb in Sb by 1.3 Å. The work includes that, and another search could end elsewhere."]}, "run_times": ["structure search with the learned potential PET-MAD and D3 (122 atoms): 172 s on 16 vCPUs (AMD EPYC).", "r²SCAN+rVV10 relaxation of a slab in our DFT code, 2 runs (32 to 122 atoms): 121 to 316 s each on 16 vCPUs (AMD EPYC, Intel Xeon).", "r²SCAN+rVV10 single point of a slab in our DFT code, 2 runs (32 to 122 atoms): 19 to 205 s each on 16 vCPUs (AMD EPYC).", "r²SCAN+rVV10 relaxation of a slab in our DFT code (90 atoms): 213 s on 16 vCPUs (Intel Xeon).", "r²SCAN+rVV10 single point of a slab in our DFT code (90 atoms): 263 s on 16 vCPUs (AMD EPYC)."]}